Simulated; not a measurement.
{"formula": "NaLi4Cu3F12", "space_group": "Im-3", "property": "band gap", "method": {"name": "HSE06, without phonons or spin–orbit coupling", "program": "The DFT code, with its own PAW data", "known_error": "In our tests on 44 magnetic insulators of 3d metals, HSE06 missed the measured gap, mostly an edge of absorption, by 0.7 eV on average, and was usually too wide."}, "notes": ["HSE06 can hold up moments and open a false gap in a compound of more than divalent copper that is really a metal.", "The remaining notes are on the crystal's structure and ground state.", "Without a U, r²SCAN can turn an insulating oxide or halide with moments into a metal.", "r²SCAN can give a metal moments that are too large, or that the real one lacks, and can choose the wrong order."], "caution": "The crystal's structure or ground state is in some doubt; see the notes after the results.", "structure": {"cell": {"a": 7.352}, "sites": [["Na", "2a", 0, 0, 0], ["Li", "8c", 0.25, 0.25, 0.25], ["Cu", "6b", 0, 0.5, 0.5], ["F", "24g", 0, 0.1723, 0.3172]], "relaxed_in": "r²SCAN", "starting_structure": "a calculated one from the Alexandria database"}, "values": {"band_gap_eV": 0.52, "gap_type": null, "least_direct_gap_eV": null, "sizes_of_the_largest_moments_within_atomic_spheres_μB": {"Cu": 0.82}}, "ground_state": {"method": "r²SCAN", "program": "dft", "energy_above_hull_meV_per_atom": 27, "band_gap_eV": 0.0, "magnetic_order": "ferromagnetic", "kind_of_order_is_decided_in_this_method": false}, "notes_on_the_results": {"notes": ["By itself the majority spin has a gap of 0.54 eV, and the minority spin one of 0.84.", "The band edges were sought over the whole zone, but the least direct gap wasn't.", "HSE06's state is the lowest that the DFT code found in a search among other orbitals, spin states and valences, in the ground state's cell and magnetic order.", "It lies 4.4 meV per atom below the state that HSE06 reaches without a search, which has no gap.", "Atoms of Cu whose moments are alike in size in r²SCAN, at about 0.52 μB, have from 0.00 to 0.82 μB in it.", "Its electrons have less symmetry than the structure, which wasn't relaxed in that state.", "A distortion would probably widen the gap.", "The search can miss a lower state, and doesn't try orders of the charges or orbitals that need a larger cell.", "The gap is from a k-mesh of 125 points, and changes by under 1% on one of 343.", "The structure was relaxed as a metal's, since r²SCAN leaves it no gap.", "The remaining notes are on the crystal's structure and ground state.", "The magnetic order is undecided, since the lowest states are too close to rank with confidence.", "The ground state's Fermi level lies less than 0.1 eV above a gap of about 0.5 eV, with 2 electrons between them for every 20 atoms, and less than 0.1 eV below a gap of about 1.7 eV, with 1 hole between them for every 20 atoms. A functional without exact exchange, or a high symmetry, can spread out a carrier that the real crystal traps."]}, "run_times": {"this_property": ["HSE06 single point (20 atoms, 5×5×5 k-mesh, spin-polarised): 52 s on 16 vCPUs (Intel Xeon).", "HSE06 search for a lower state of the electrons (20 atoms, 5×5×5 k-mesh, spin-polarised): 18 min on 16 vCPUs (Intel Xeon).", "HSE06 single point with a search for the band edges (20 atoms, 5×5×5 k-mesh, spin-polarised): 69 s on 16 vCPUs (Intel Xeon).", "HSE06 single point with a search for the band edges, on a denser k-mesh (20 atoms, 7×7×7 k-mesh, spin-polarised): 3.5 min on 16 vCPUs (Intel Xeon).", "Together these used 6.3 vCPU-hours."]}}